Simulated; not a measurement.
{"formula": "Hf2ON2", "space_group": "P2_1/m", "property": "spin–orbit splittings at the band edges", "method": {"name": "r²SCAN with spin–orbit coupling", "program": "dft", "known_error": "In our tests on 11 semiconductors with no atom heavier than tellurium, r²SCAN's split-off energies were typically 5% under the measured ones (in Carrier and Wei, arXiv:cond-mat/0403409), while its gaps are usually too narrow, and its spin splittings have had only one test against measurement (Sakano et al., arXiv:1205.3005)."}, "notes": ["The bands, and so the gap, were made self-consistent with spin–orbit coupling, with no atom moved.", "The crystal has an inversion, which with time reversal keeps every level twofold, so no band's spins are split.", "Coordinates of k are in the reciprocal axes of the conventional cell.", "The remaining notes are on the crystal's structure and ground state.", "The gap in r²SCAN is typically 20 to 30% too narrow, by our tests."], "values": {"r²SCAN_gap_without_the_coupling_eV": 1.58, "r²SCAN_gap_with_the_coupling_eV": 1.58, "valence_top_at": "Γ", "conduction_bottom_at": "near k = (0, 0.37, 0)", "valence_spin_splitting_meV": 0, "valence_spin_splitting_coefficient_α_eV_Å": 0, "conduction_spin_splitting_meV": 0, "conduction_spin_splitting_coefficient_α_eV_Å": 0}, "structure": {"cell": {"a": 4.255, "b": 3.427, "c": 8.664, "beta": 100.37}, "sites": [["Hf", "2e", 0.122, 0.25, 0.1706], ["Hf", "2e", 0.2896, 0.25, 0.6067], ["O", "2e", 0.8151, 0.25, 0.9378], ["N", "2e", 0.6679, 0.25, 0.2508], ["N", "2e", 0.7846, 0.25, 0.5963]], "relaxed_in": "r²SCAN", "starting_structure": "a calculated one from the Materials Project"}, "ground_state": {"method": "r²SCAN", "program": "dft", "energy_above_hull_meV_per_atom": 105, "magnetic_order": "none"}, "notes_on_the_results": {"notes": ["Without the coupling, neither edge is a threefold level that lies clear of the other bands, so no split-off energy is given.", "The remaining notes are on the crystal's structure and ground state.", "The crystal lies 105 meV per atom above another structure of this formula, one from the Materials Project in space group P1."]}, "run_times": {"this_property": ["r²SCAN+SOC single point with band energies (10 atoms, 80 k-points, with a search for the band edges over many further k-points): 11 s on 16 vCPUs (AMD EPYC)."]}}